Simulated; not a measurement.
{"formula": "Zn3SnF8", "space_group": "Cm", "property": "spin–orbit splittings at the band edges", "method": {"name": "r²SCAN with spin–orbit coupling", "program": "dft", "known_error": "In our tests on 11 semiconductors with no atom heavier than tellurium, r²SCAN's split-off energies were typically 5% under the measured ones (in Carrier and Wei, arXiv:cond-mat/0403409), while its gaps are usually too narrow, and its spin splittings have had only one test against measurement (Sakano et al., arXiv:1205.3005)."}, "notes": ["The bands, and so the gap, were made self-consistent with spin–orbit coupling, with no atom moved.", "Coordinates of k are in the reciprocal axes of the conventional cell.", "The remaining notes are on the crystal's structure and ground state.", "The gap of a halide in r²SCAN is typically 25 to 35% too narrow, by our tests."], "values": {"r²SCAN_gap_without_the_coupling_eV": 4.14, "r²SCAN_gap_with_the_coupling_eV": 4.12, "valence_top_at": "near k = (0.19, 0.54, −0.02)", "conduction_bottom_at": "near k = (0.96, 0, −0.46)", "valence_spin_splitting_meV": 5, "conduction_spin_splitting_meV": 6, "conduction_spin_splitting_coefficient_α_eV_Å": 0.11}, "structure": {"cell": {"a": 12.003, "b": 4.067, "c": 8.675, "beta": 118.45}, "sites": [["Zn", "2a", 0, 0, 0], ["Zn", "2a", 0.097, 0, 0.4686], ["Zn", "2a", 0.2735, 0, 0.9346], ["Sn", "2a", 0.3618, 0, 0.442], ["F", "2a", 0.0882, 0, 0.8658], ["F", "2a", 0.1112, 0, 0.2589], ["F", "2a", 0.2381, 0, 0.6892], ["F", "2a", 0.31, 0, 0.1824], ["F", "2a", 0.4692, 0, 0.9982], ["F", "2a", 0.5572, 0, 0.4784], ["F", "2a", 0.8195, 0, 0.9515], ["F", "2a", 0.9141, 0, 0.4002]], "relaxed_in": "r²SCAN", "starting_structure": "a calculated one from the Alexandria database"}, "ground_state": {"method": "r²SCAN", "program": "dft", "energy_above_hull_meV_per_atom": 102, "magnetic_order": "none"}, "notes_on_the_results": {"notes": ["Without the coupling, neither edge is a threefold level that lies clear of the other bands, so no split-off energy is given.", "Spins at the valence edge: the band's two branches lie 4.8 meV apart. The edge is a valley away from the k-points at which time reversal makes them meet, so it has no linear coefficient. Of such points the band comes nearest to the edge at the zone-boundary point k = (0.5, 0.5, 0), 3.9 meV lower, near which its branches part by 2αk, with α of 0.06 eV Å roughly along [0 1 0] and next to nothing across it.", "Spins at the conduction edge: the band's two branches lie 6.1 meV apart. The edge lies 0.031 Å⁻¹ from the zone-boundary point k = (1, 0, −0.5), where time reversal makes them meet, and 1.2 meV lower than the band there. Near that point they part by 2αk, with a linear coefficient α of 0.11 eV Å along [2 0 −1], 0.06 along [0 1 0], and next to nothing at right angles to both. The spins mix Rashba's pattern with Dresselhaus's. Their component along any one axis makes up at most 76% of their squared length, with each direction of k weighted by its splitting squared. Rashba's pattern makes up 73% of the spins' squared length, with the same weights."]}, "run_times": {"this_property": ["r²SCAN+SOC single point with band energies (12 atoms, 60 k-points, with a search for the band edges over many further k-points): 39 s on 16 vCPUs (AMD EPYC)."]}}